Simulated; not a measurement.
{"material": "amorphous Si₃N₄ on monolayer MoS₂", "family": "amorphous insulators on monolayer channels", "design": {"channel": "MoS2", "host": "Si", "guest": null, "share": 0.3, "nitrogen": 1}, "what": "one periodic stack of amorphous Si₃N₄ and monolayer MoS₂, with two interfaces", "formula": "Mo12H8N88S24Si64", "method": "A stack is periodic, with one perfect trigonal prismatic sheet of 12 formula units between the two faces of a film of the insulator. The film was melted and quenched alone by the learned potential PET-MAD, with every mass set to 25 u, and four hydrogens on each face, which extra anions balance (two H₂O in an oxide). Restraints kept it within 21 Å, the anions apart, and each hydrogen on an anion near its face. That potential, with D3's dispersion, laid the sheet on the film and set the stack's height. Then r²SCAN+rVV10 relaxed its atoms for up to about eight steps at Γ, and r²SCAN at one other k-point lined up the sheet and the film's middle by the potentials at their atoms. The insulator's edges are medians over 4 cells of the glass alone, which PET-MAD quenched and r²SCAN relaxed. They are from PBE0 with 1/ε∞ of exact exchange, in one snapshot of PET-MAD's zero-point and 300 K vibrations. The sheet is cut from the 2H crystal, as r²SCAN+rVV10 relaxes that. Its edges are the free sheet's in HSE06, each moved as spin–orbit coupling moves r²SCAN's. The code is our DFT code, but for the crystal, the spin–orbit shifts and the glass's ε∞, which are VASP's.", "check_against_measurements": {"summary": "This method failed its check, against 20 barriers for holes by photoemission on MoS₂ and WS₂ of one or more layers. A change of insulator was 1.31 eV off (root mean square), where 0.5 was allowed and predicting no change gives 1.28. The values were 1.0 eV off, and the worst, one each of TiO₂ and ZnO, 2.5 eV. Three changes of channel on silica were 0.95 eV off, against 0.57. Six conduction edges by internal photoemission were from 0.4 eV too low to 1.4 eV too high. These figures are from before hydrogen was tethered to the anions in the melt. The channel's gap, which the barrier for electrons subtracts, is unchecked, as are the density, the permittivity and the bonds.", "properties": {}}, "caveats": ["The barriers rest on the dipoles of the film's faces, which the potential and the assumed amount of hydrogen set, and the standard errors leave that out. The potential feels no long-range field, and nothing keeps a film unpolarised. So a stack's barriers are for the film's middle, between faces whose own can differ by 2 eV. An insulator that is grown on a sheet may meet it quite differently, and its screening of the sheet's gap isn't included.", "A stack has a gap if r²SCAN gives it over 0.3 eV at its one k-point. The others are averaged in, and the mean is unsound if they are the majority.", "By our own rule, a cell is partly crystallised if its cations' strongest Bragg peak is over half a perfect crystal's. Glassy ones have 0.15 to 0.4 of it, and some lie between.", "The hybrid's gaps of these glasses can miss those of real films by about 2 eV either way. Silica's is 9.9 eV against a measured 8.9 (Afanas'ev and Stesmans, 2000).", "The quick quench leaves defects in some films, such as molecules of water, or silicon with under four anions."], "this_stack": {"electron_barrier_ev": 1.021, "hole_barrier_ev": 1.545, "r2scan_gap_at_one_k_point_ev": 0.011}, "mean_of_all_stacks": {"electron_barrier_ev": 1.684, "hole_barrier_ev": 0.883, "percent_with_a_gap": 62.5}, "partly_crystallised": false, "strongest_bragg_peak_of_the_cations": 0.188, "closest_pair_across_without_hydrogen": {"atoms": "S–N", "angstrom": 3.05}, "hydrogens_on_no_anion": 0, "oxygens_with_two_or_more_hydrogens": 0, "silicons_with_under_four_anions": 3, "quench_ps": 14.4, "structure_from_learned_potential": {"lattice_angstrom": [[11.0, 0.0, 0.0], [-5.5, 9.526, 0.0], [0.0, 0.0, 26.736]], "sites_fractional": [["Mo", 0.1433, 0.6565, 0.0556], ["S", 0.8114, 0.3217, 0.996], ["S", 0.808, 0.3181, 0.1113], ["Mo", 0.3107, 0.9889, 0.0546], ["S", 0.9783, 0.6561, 0.9965], ["S", 0.9763, 0.6558, 0.1129], ["Mo", 0.1434, 0.1549, 0.0548], ["S", 0.8105, 0.8211, 0.9965], ["S", 0.8105, 0.821, 0.113], ["Mo", 0.3101, 0.4884, 0.0559], ["S", 0.9772, 0.155, 0.9968], ["S", 0.9771, 0.1545, 0.1133], ["Mo", 0.4765, 0.8207, 0.0553], ["S", 0.142, 0.4899, 0.999], ["S", 0.1422, 0.4884, 0.1138], ["Mo", 0.4778, 0.3221, 0.0546], ["S", 0.1436, 0.9887, 0.9963], ["S", 0.1442, 0.9887, 0.1128], ["Mo", 0.6435, 0.6543, 0.0547], ["S", 0.3102, 0.322, 0.9972], ["S", 0.3109, 0.321, 0.1133], ["Mo", 0.8113, 0.9879, 0.0549], ["S", 0.4756, 0.6541, 0.9973], ["S", 0.4781, 0.6555, 0.1135], ["Mo", 0.643, 0.1539, 0.0538], ["S", 0.3101, 0.8212, 0.997], ["S", 0.3113, 0.8238, 0.1134], ["Mo", 0.8104, 0.4882, 0.0543], ["S", 0.4765, 0.1554, 0.9962], ["S", 0.478, 0.1558, 0.1125], ["Mo", 0.9772, 0.8216, 0.0546], ["S", 0.6438, 0.4889, 0.9961], ["S", 0.644, 0.4881, 0.1128], ["Mo", 0.9761, 0.3201, 0.0551], ["S", 0.6436, 0.985, 0.9972], ["S", 0.6441, 0.9891, 0.1129], ["Si", 0.104, 0.099, 0.3294], ["Si", 0.3074, 0.3918, 0.322], ["N", 0.3782, 0.9698, 0.3792], ["Si", 0.9385, 0.0105, 0.8457], ["N", 0.8093, 0.453, 0.2096], ["N", 0.0586, 0.2046, 0.5292], ["N", 0.9699, 0.7046, 0.2933], ["N", 0.4685, 0.4692, 0.7476], ["Si", 0.6624, 0.0566, 0.8283], ["N", 0.2844, 0.0553, 0.6303], ["Si", 0.9023, 0.5624, 0.7447], ["Si", 0.2582, 0.0776, 0.5684], ["Si", 0.1632, 0.5126, 0.8495], ["N", 0.5837, 0.2496, 0.642], ["Si", 0.6769, 0.9575, 0.6281], ["Si", 0.4687, 0.678, 0.3773], ["N", 0.9803, 0.4817, 0.7757], ["N", 0.573, 0.7997, 0.337], ["N", 0.0313, 0.7018, 0.5275], ["Si", 0.2343, 0.321, 0.5273], ["N", 0.1865, 0.3662, 0.2704], ["Si", 0.408, 0.5404, 0.8569], ["N", 0.2579, 0.7994, 0.6588], ["Si", 0.1652, 0.2662, 0.4251], ["N", 0.7089, 0.0868, 0.3594], ["N", 0.8059, 0.8485, 0.3849], ["N", 0.8033, 0.7172, 0.5468], ["Si", 0.3984, 0.7653, 0.7833], ["N", 0.8317, 0.1089, 0.61], ["Si", 0.1399, 0.4818, 0.3748], ["N", 0.1071, 0.3533, 0.816], ["Si", 0.5621, 0.1161, 0.3771], ["N", 0.946, 0.6814, 0.7932], ["N", 0.7677, 0.4298, 0.8437], ["N", 0.2148, 0.2248, 0.7526], ["N", 0.9869, 0.9741, 0.7853], ["Si", 0.6453, 0.569, 0.7401], ["N", 0.5995, 0.1815, 0.5426], ["N", 0.4032, 0.7459, 0.4255], ["Si", 0.1171, 0.6901, 0.3055], ["Si", 0.6983, 0.7901, 0.8467], ["Si", 0.1807, 0.2906, 0.859], ["N", 0.2591, 0.1087, 0.2965], ["N", 0.0085, 0.3615, 0.3385], ["N", 0.5547, 0.9618, 0.5004], ["Si", 0.6651, 0.2959, 0.5894], ["Si", 0.9083, 0.0989, 0.6768], ["N", 0.0847, 0.3725, 0.4298], ["N", 0.0267, 0.0377, 0.6747], ["N", 0.0641, 0.5699, 0.8744], ["N", 0.253, 0.8518, 0.2937], ["N", 0.5722, 0.5127, 0.5882], ["N", 0.6254, 0.4713, 0.4865], ["Si", 0.6967, 0.5368, 0.545], ["Si", 0.2539, 0.976, 0.3336], ["N", 0.4848, 0.7279, 0.7319], ["N", 0.921, 0.0679, 0.3251], ["Si", 0.2862, 0.7944, 0.4022], ["Si", 0.7148, 0.3044, 0.2497], ["N", 0.2867, 0.465, 0.5641], ["N", 0.8508, 0.2546, 0.2644], ["N", 0.3146, 0.3683, 0.4683], ["N", 0.6564, 0.1248, 0.8852], ["N", 0.3188, 0.9738, 0.5385], ["N", 0.9661, 0.2194, 0.7196], ["N", 0.1572, 0.651, 0.3662], ["N", 0.0921, 0.5771, 0.602], ["N", 0.4936, 0.9406, 0.8014], ["N", 0.6335, 0.2229, 0.4352], ["Si", 0.8656, 0.1948, 0.3252], ["N", 0.5659, 0.6596, 0.8742], ["Si", 0.9765, 0.9129, 0.4065], ["Si", 0.3801, 0.3116, 0.7811], ["N", 0.6408, 0.7994, 0.6004], ["N", 0.6852, 0.6771, 0.6869], ["Si", 0.5091, 0.0886, 0.7681], ["Si", 0.0352, 0.3897, 0.2752], ["Si", 0.498, 0.5215, 0.4673], ["N", 0.8307, 0.9671, 0.522], ["N", 0.2007, 0.2525, 0.3639], ["N", 0.5387, 0.2017, 0.244], ["Si", 0.8987, 0.8006, 0.8014], ["N", 0.8373, 0.2186, 0.4994], ["Si", 0.4627, 0.7788, 0.4859], ["N", 0.1509, 0.9318, 0.7176], ["Si", 0.3866, 0.5465, 0.7144], ["N", 0.0547, 0.0727, 0.4434], ["Si", 0.4501, 0.0888, 0.653], ["Si", 0.6668, 0.8029, 0.7225], ["Si", 0.0866, 0.6878, 0.6441], ["Si", 0.9714, 0.5304, 0.5555], ["N", 0.0823, 0.9751, 0.5456], ["N", 0.7224, 0.4679, 0.7453], ["N", 0.0126, 0.6008, 0.696], ["Si", 0.9928, 0.668, 0.4584], ["N", 0.2476, 0.7462, 0.7567], ["N", 0.4838, 0.2321, 0.7851], ["Si", 0.0988, 0.0523, 0.7375], ["N", 0.0943, 0.9502, 0.3595], ["Si", 0.6627, 0.1468, 0.4866], ["Si", 0.7342, 0.9327, 0.3497], ["N", 0.2117, 0.4836, 0.7252], ["N", 0.9042, 0.7461, 0.4372], ["N", 0.0688, 0.1321, 0.8788], ["Si", 0.9702, 0.3763, 0.472], ["N", 0.173, 0.7818, 0.4506], ["Si", 0.7358, 0.6744, 0.4044], ["Si", 0.6186, 0.4078, 0.336], ["Si", 0.8834, 0.1362, 0.5469], ["N", 0.0554, 0.5513, 0.2642], ["Si", 0.3912, 0.4213, 0.5997], ["N", 0.0612, 0.4702, 0.5225], ["Si", 0.5927, 0.6388, 0.6326], ["Si", 0.9467, 0.5467, 0.832], ["N", 0.6836, 0.1855, 0.7838], ["Si", 0.9772, 0.8025, 0.563], ["N", 0.5552, 0.6084, 0.412], ["Si", 0.1251, 0.5742, 0.7382], ["N", 0.5518, 0.6912, 0.5033], ["Si", 0.2189, 0.8089, 0.512], ["N", 0.7936, 0.4586, 0.5687], ["N", 0.7484, 0.4304, 0.2969], ["Si", 0.1096, 0.3137, 0.7531], ["N", 0.7572, 0.9728, 0.8367], ["Si", 0.4375, 0.2218, 0.287], ["Si", 0.7038, 0.7989, 0.5397], ["N", 0.3186, 0.2565, 0.5656], ["N", 0.3141, 0.5265, 0.3577], ["N", 0.7198, 0.7379, 0.7763], ["N", 0.5087, 0.9614, 0.6145], ["Si", 0.1149, 0.9547, 0.657], ["N", 0.867, 0.8311, 0.8616], ["Si", 0.4861, 0.0051, 0.5513], ["Si", 0.0066, 0.0407, 0.5048], ["N", 0.2457, 0.4534, 0.8947], ["Si", 0.3738, 0.7724, 0.6262], ["N", 0.4318, 0.0226, 0.7118], ["N", 0.4638, 0.395, 0.3054], ["N", 0.0244, 0.7962, 0.6232], ["Si", 0.8895, 0.5482, 0.2633], ["N", 0.3578, 0.3652, 0.8392], ["Si", 0.2134, 0.5676, 0.5602], ["N", 0.3328, 0.6256, 0.8238], ["N", 0.7048, 0.5029, 0.3885], ["Si", 0.6706, 0.3348, 0.7928], ["N", 0.8906, 0.4818, 0.4553], ["N", 0.7309, 0.9581, 0.6889], ["N", 0.4196, 0.5245, 0.6522], ["N", 0.3155, 0.7286, 0.5276], ["Si", 0.7077, 0.4101, 0.4399], ["Si", 0.2681, 0.8744, 0.7171], ["N", 0.5286, 0.2276, 0.3445], ["H", 0.2277, 0.3714, 0.2359], ["H", 0.3494, 0.8609, 0.2918], ["H", 0.9391, 0.7706, 0.306], ["H", 0.8756, 0.4551, 0.1831], ["H", 0.6714, 0.0814, 0.9161], ["H", 0.2382, 0.4671, 0.9316], ["H", 0.7575, 0.3667, 0.8731], ["H", 0.5817, 0.1508, 0.8915]]}, "structure_after_r2scan": {"lattice_angstrom": [[11.0, 0.0, 0.0], [-5.5, 9.526, 0.0], [0.0, 0.0, 26.736]], "sites_fractional": [["Mo", 0.0879, 0.6218, 0.0544], ["S", 0.7547, 0.2881, 0.9964], ["S", 0.7522, 0.2849, 0.1121], ["Mo", 0.2546, 0.9544, 0.0543], ["S", 0.9215, 0.6214, 0.9956], ["S", 0.9223, 0.624, 0.1119], ["Mo", 0.0875, 0.1207, 0.0546], ["S", 0.7536, 0.7874, 0.9961], ["S", 0.7556, 0.7877, 0.1131], ["Mo", 0.2543, 0.4539, 0.0553], ["S", 0.9204, 0.1201, 0.9963], ["S", 0.9213, 0.1205, 0.1133], ["Mo", 0.4205, 0.7871, 0.0554], ["S", 0.0865, 0.4537, 0.997], ["S", 0.0868, 0.4543, 0.1133], ["Mo", 0.4222, 0.2879, 0.0549], ["S", 0.0884, 0.9554, 0.9956], ["S", 0.0879, 0.9543, 0.1127], ["Mo", 0.5883, 0.6207, 0.055], ["S", 0.255, 0.2874, 0.9968], ["S", 0.2547, 0.2869, 0.1133], ["Mo", 0.7545, 0.9538, 0.055], ["S", 0.422, 0.6216, 0.9974], ["S", 0.4214, 0.6205, 0.1137], ["Mo", 0.5868, 0.1199, 0.0544], ["S", 0.2549, 0.7874, 0.9961], ["S", 0.2537, 0.7879, 0.1132], ["Mo", 0.755, 0.4549, 0.0546], ["S", 0.4213, 0.1214, 0.9959], ["S", 0.4211, 0.1205, 0.1129], ["Mo", 0.9217, 0.7888, 0.0538], ["S", 0.5883, 0.4548, 0.9962], ["S", 0.5889, 0.4541, 0.1134], ["Mo", 0.9205, 0.2864, 0.0548], ["S", 0.5869, 0.952, 0.9969], ["S", 0.5877, 0.9543, 0.1134], ["Si", 0.1162, 0.1053, 0.3297], ["Si", 0.3184, 0.3991, 0.3219], ["N", 0.3924, 0.9775, 0.3778], ["Si", 0.9445, 0.0183, 0.8452], ["N", 0.8234, 0.454, 0.209], ["N", 0.0713, 0.2128, 0.5293], ["N", 0.9864, 0.7146, 0.2893], ["N", 0.4793, 0.4779, 0.7491], ["Si", 0.6698, 0.0625, 0.8297], ["N", 0.2968, 0.0651, 0.6306], ["Si", 0.9129, 0.5696, 0.7445], ["Si", 0.272, 0.0855, 0.5683], ["Si", 0.178, 0.5277, 0.8505], ["N", 0.5967, 0.2586, 0.6421], ["Si", 0.6895, 0.9643, 0.6285], ["Si", 0.4825, 0.6853, 0.377], ["N", 0.9922, 0.491, 0.7762], ["N", 0.5888, 0.8059, 0.336], ["N", 0.0449, 0.7099, 0.5267], ["Si", 0.2469, 0.3293, 0.5273], ["N", 0.1997, 0.3731, 0.2699], ["Si", 0.4204, 0.5489, 0.8584], ["N", 0.2699, 0.8075, 0.6595], ["Si", 0.1785, 0.2736, 0.4251], ["N", 0.7227, 0.0931, 0.3591], ["N", 0.8194, 0.8564, 0.3852], ["N", 0.8181, 0.7262, 0.5457], ["Si", 0.4098, 0.7734, 0.783], ["N", 0.8448, 0.1161, 0.6107], ["Si", 0.1529, 0.4892, 0.3747], ["N", 0.1236, 0.3673, 0.8155], ["Si", 0.5763, 0.122, 0.3769], ["N", 0.9566, 0.6895, 0.7931], ["N", 0.7784, 0.44, 0.8447], ["N", 0.2256, 0.2336, 0.7531], ["N", 0.9998, 0.9829, 0.7861], ["Si", 0.6562, 0.5761, 0.7413], ["N", 0.6118, 0.1878, 0.543], ["N", 0.4179, 0.7549, 0.4246], ["Si", 0.1312, 0.6974, 0.3044], ["Si", 0.7084, 0.7967, 0.8474], ["Si", 0.193, 0.3019, 0.8597], ["N", 0.2701, 0.1139, 0.2958], ["N", 0.0216, 0.3681, 0.3381], ["N", 0.5673, 0.9698, 0.4999], ["Si", 0.6783, 0.3042, 0.5894], ["Si", 0.9194, 0.1066, 0.6767], ["N", 0.0973, 0.3798, 0.4295], ["N", 0.038, 0.046, 0.6753], ["N", 0.0753, 0.5806, 0.8749], ["N", 0.2688, 0.8588, 0.2925], ["N", 0.5873, 0.5219, 0.5875], ["N", 0.6404, 0.4809, 0.4855], ["Si", 0.7115, 0.5461, 0.5442], ["Si", 0.2653, 0.9806, 0.3329], ["N", 0.4953, 0.7358, 0.7312], ["N", 0.9346, 0.0743, 0.3248], ["Si", 0.2997, 0.8019, 0.4016], ["Si", 0.7326, 0.3106, 0.2502], ["N", 0.3001, 0.4729, 0.5645], ["N", 0.8638, 0.2606, 0.265], ["N", 0.3278, 0.3771, 0.4682], ["N", 0.6628, 0.1269, 0.8871], ["N", 0.3313, 0.979, 0.5397], ["N", 0.9778, 0.2294, 0.7192], ["N", 0.1703, 0.6585, 0.3653], ["N", 0.1065, 0.5874, 0.6016], ["N", 0.5041, 0.948, 0.8013], ["N", 0.6468, 0.2306, 0.4343], ["Si", 0.8799, 0.2009, 0.3251], ["N", 0.578, 0.6671, 0.8763], ["Si", 0.9902, 0.9202, 0.4069], ["Si", 0.3911, 0.3197, 0.7818], ["N", 0.6567, 0.8065, 0.6012], ["N", 0.6984, 0.6845, 0.6881], ["Si", 0.5207, 0.0974, 0.7689], ["Si", 0.0491, 0.3966, 0.2748], ["Si", 0.5111, 0.5293, 0.4669], ["N", 0.8441, 0.9762, 0.5229], ["N", 0.2133, 0.2589, 0.3637], ["N", 0.5535, 0.2052, 0.2476], ["Si", 0.9101, 0.8088, 0.802], ["N", 0.8495, 0.2269, 0.4993], ["Si", 0.4766, 0.7871, 0.4853], ["N", 0.163, 0.9411, 0.718], ["Si", 0.3986, 0.5535, 0.7141], ["N", 0.0676, 0.0806, 0.4433], ["Si", 0.4611, 0.1007, 0.654], ["Si", 0.6779, 0.8101, 0.723], ["Si", 0.0992, 0.6962, 0.6442], ["Si", 0.9853, 0.5391, 0.5552], ["N", 0.0964, 0.9837, 0.5453], ["N", 0.7329, 0.4746, 0.7459], ["N", 0.0228, 0.6072, 0.6957], ["Si", 0.0071, 0.6759, 0.458], ["N", 0.2583, 0.7534, 0.7569], ["N", 0.495, 0.2408, 0.7859], ["Si", 0.1101, 0.0604, 0.7379], ["N", 0.1071, 0.9569, 0.3594], ["Si", 0.6748, 0.1546, 0.4867], ["Si", 0.7494, 0.9398, 0.3495], ["N", 0.2232, 0.4918, 0.7248], ["N", 0.9176, 0.7529, 0.4366], ["N", 0.0698, 0.1466, 0.8784], ["Si", 0.9833, 0.3842, 0.4722], ["N", 0.1869, 0.7903, 0.4499], ["Si", 0.7492, 0.6821, 0.4045], ["Si", 0.6349, 0.4185, 0.3349], ["Si", 0.8965, 0.1456, 0.5472], ["N", 0.0696, 0.5579, 0.2634], ["Si", 0.4065, 0.4293, 0.5989], ["N", 0.0747, 0.4778, 0.5225], ["Si", 0.6079, 0.6455, 0.633], ["Si", 0.9572, 0.5558, 0.8323], ["N", 0.6945, 0.1937, 0.7857], ["Si", 0.9914, 0.8112, 0.5625], ["N", 0.5685, 0.615, 0.4113], ["Si", 0.1357, 0.5824, 0.7379], ["N", 0.5666, 0.7003, 0.5025], ["Si", 0.2332, 0.8164, 0.5116], ["N", 0.8071, 0.4665, 0.568], ["N", 0.7634, 0.4409, 0.2952], ["Si", 0.1224, 0.3226, 0.7521], ["N", 0.7648, 0.9785, 0.8374], ["Si", 0.4466, 0.2291, 0.2878], ["Si", 0.7174, 0.807, 0.5399], ["N", 0.3324, 0.2648, 0.5652], ["N", 0.3271, 0.5345, 0.3574], ["N", 0.7296, 0.7453, 0.7775], ["N", 0.5231, 0.9672, 0.6147], ["Si", 0.1268, 0.9637, 0.6572], ["N", 0.8779, 0.8402, 0.862], ["Si", 0.4992, 0.0107, 0.552], ["Si", 0.0196, 0.0488, 0.505], ["N", 0.256, 0.4634, 0.8954], ["Si", 0.3873, 0.7794, 0.6284], ["N", 0.4442, 0.032, 0.7123], ["N", 0.4755, 0.4, 0.3062], ["N", 0.038, 0.8053, 0.623], ["Si", 0.9058, 0.556, 0.2607], ["N", 0.3682, 0.3721, 0.8403], ["Si", 0.2276, 0.5765, 0.56], ["N", 0.3473, 0.6358, 0.8247], ["N", 0.72, 0.5113, 0.3875], ["Si", 0.6817, 0.3435, 0.794], ["N", 0.9043, 0.4899, 0.4551], ["N", 0.7439, 0.9651, 0.6894], ["N", 0.4352, 0.5271, 0.6529], ["N", 0.329, 0.7348, 0.526], ["Si", 0.7224, 0.4189, 0.4393], ["Si", 0.2798, 0.8831, 0.7174], ["N", 0.5467, 0.2355, 0.3424], ["H", 0.2419, 0.38, 0.2355], ["H", 0.3647, 0.8659, 0.2945], ["H", 0.9507, 0.7749, 0.3039], ["H", 0.8811, 0.4507, 0.1802], ["H", 0.6742, 0.0768, 0.9168], ["H", 0.2447, 0.4743, 0.9324], ["H", 0.7667, 0.3777, 0.8747], ["H", 0.588, 0.1523, 0.8946]]}, "definitions": "The barrier for holes is the channel's valence edge less the insulator's, and that for electrons is the insulator's conduction edge less the channel's. By our own rule, the glass's valence edge passes over one filled level for every 20 anions, which in oxides usually puts it 0.2 to 0.7 eV under the highest, and with nitrogen can put it further. Its conduction edge passes over up to as many empty levels that are spread over fewer than ten atoms.", "run_times": ["r²SCAN and HSE06 on the channel in our DFT code, 2 runs (3 to 12 atoms): 8 to 30 s each on 16 vCPUs (AMD EPYC, Intel Xeon).", "melt, quench and vibrations of the glass with PET-MAD, 6 runs (133 atoms): 1,193 to 2,616 s each on 4 vCPUs (AMD EPYC, Intel Xeon).", "r²SCAN relaxation of the glass in our DFT code, 4 runs (133 atoms): 79 to 290 s each on 16 vCPUs (AMD EPYC, Intel Xeon).", "levels of the glass in our DFT code, once with HSE06 and twice with dielectric-dependent PBE0, 4 runs (133 atoms): 159 to 554 s each on 16 vCPUs (AMD EPYC).", "r²SCAN relaxation of the glass in our DFT code, with no result, 2 runs: 426 to 489 s each on 16 vCPUs (AMD EPYC, Intel Xeon).", "melt and quench of the film with PET-MAD, 16 runs (160 atoms): 2,621 to 3,256 s each on 4 vCPUs (AMD EPYC).", "relaxation of the sheet on the film with PET-MAD and D3, 16 runs (196 atoms): 374 to 828 s each on 4 vCPUs (AMD EPYC, Intel Xeon).", "r²SCAN+rVV10 relaxation of the stack in our DFT code, 16 runs (196 atoms): 67 to 146 s each on 16 vCPUs (AMD EPYC)."]}